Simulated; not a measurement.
{"formula": "B4C", "space_group": "R-3m", "property": "relaxed structure and ground state", "method": {"name": "r²SCAN0", "program": "dft", "in_general": "The crystal is relaxed with density functional theory in a plane-wave PAW code, using r²SCAN0, a hybrid of r²SCAN with a quarter of exact exchange, with spin. DFT starts from a learned potential's guess (PET-MAD or PET-OMat) where that lies near the starting structure, and from the starting structure too where the guess goes far. A few collinear magnetic orders are tried wherever a moment survives, and the relaxation keeps the starting symmetry unless such an order lowers it. All this is at 0 K, for perfectly ordered crystals, without zero-point energy, spin–orbit coupling, a Hubbard U or long-range dispersion forces. Here r²SCAN relaxes each crystal first and searches its magnetic orders. r²SCAN0 then relaxes it again on a coarser k-mesh, and its energy is corrected to the usual mesh by the change that r²SCAN shows between the two. In HSE06, where we tested it, that leaves an error of about 2 meV per atom in an insulator, and up to 20 in a metal. Where both functionals give a crystal no moments and a gap of over 0.15 eV, and r²SCAN shows that the coarser mesh displaces its structure, that is corrected in the same way.", "caveats": ["This is the ideal B₁₂(CCC) structure that was first published. Real boron carbide has mostly B₁₁C icosahedra and C–B–C chains, and a model of that is calculated apart."]}, "values": {"volume_Å3_per_atom": 7.29, "density_g_per_cm3": 2.52, "formation_energy_eV_per_atom": -0.047, "band_gap_eV": 3.41, "least_direct_gap_eV": 3.44, "magnetic_order": "none"}, "structure": {"cell": {"a": 5.614, "c": 12.019}, "sites": [["B", "18h", 0.1078, 0.8922, 0.3862], ["B", "18h", 0.166, 0.834, 0.1403], ["C", "3a", 0, 0, 0], ["C", "6c", 0, 0, 0.1096]], "relaxed_in": "r²SCAN0", "starting_structure": "a calculated one from the Materials Project", "before_relaxation": {"space_group": "R-3m", "cell": {"a": 5.634, "c": 12.077}, "sites": [["B", "18h", 0.108, 0.892, 0.3861], ["B", "18h", 0.1659, 0.8341, 0.1405], ["C", "3a", 0, 0, 0], ["C", "6c", 0, 0, 0.1099]]}}, "notes_on_the_results": {"notes": ["Relaxed B₄C: space group R-3m, 15 atoms in the primitive cell, 7.29 Å³ per atom, 2.52 g/cm³", "Neighbours: B1 has 6 B at 1.71 to 1.82 Å. B2 has 1 C at 1.66 Å and 5 B (2 at 1.75, 2 at 1.77 and 1 at 1.78 Å). C1 has 2 C at 1.32 Å (180° apart). C2 has 1 C at 1.32 Å and 3 B at 1.66 Å.", "Formation energy: −0.047 eV per atom, from α-rhombohedral B (space group R-3m) and graphite (space group P6_3/mmc).", "Magnetism: no moments.", "r²SCAN had relaxed the crystal to 7.37 Å³ per atom.", "Band gap (r²SCAN0): 3.41 eV, indirect, from a point near k = (0.33, 0, 0.29) to a point near k = (0.54, 0, 0.17). At their nearest, the two edges' k-points lie 0.28 Å⁻¹ apart. The least direct gap is 3.44 eV, at the zone-boundary point k = (0.5, 0, 0.5). On this structure r²SCAN's gap is 1.80 eV, and its least direct gap is 1.84 eV. Here k is in the reciprocal axes of the conventional cell."]}, "run_times": {"this_calculation": ["The learned potential PET-MAD, first guess at the structure, which DFT may not use (15 atoms): 11 s on 4 vCPUs (AMD EPYC).", "r²SCAN single point, 4 runs (15 atoms): from 4 s (50 k-points) to 9 s (7×7×7 k-mesh) on 4 vCPUs (Intel Xeon), summing to 29 s.", "r²SCAN relaxation (15 atoms, 80 k-points, 6 steps): 10 s on 4 vCPUs (Intel Xeon).", "r²SCAN0 relaxation (15 atoms, 50 k-points, 5 steps): 2.2 min on 16 vCPUs (Intel Xeon).", "r²SCAN single point with band energies, 3 runs (15 atoms, 80 k-points): from 6 s (bands at 15 k-points) to 9 s (bands at 67 k-points) on 4 vCPUs (Intel Xeon), summing to 22 s.", "r²SCAN0 single point with band energies (15 atoms, 80 k-points, bands at 5 k-points): 63 s on 16 vCPUs (Intel Xeon).", "Together these used 58 vCPU-minutes."]}}